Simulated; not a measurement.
{"formula": "CaAl4S7", "space_group": "Pmn2_1", "property": "spontaneous polarisation and its reversal", "method": {"name": "r²SCAN, by the Berry phase along a path from a relaxed non-polar structure, at 0 K", "program": "The DFT code, with our own scripts for that structure, the path, the branch and the barrier", "known_error": "In our tests on 22 ferroelectric phases, the polarisation at 0 K was typically 28% from the one measured at finite temperature and usually too high, by half or more in all five with barriers under 5 meV per atom. At worst it was 6.6 times the measured one in SrBi₂Ta₂O₉ and 3.5 times in Sn₂P₂S₆, or 1.9 and 2.3 times other published values, which we took up only after seeing those misses. No measurement tests the barrier or the field."}, "notes": ["The polarisation is the change from the reference, a non-polar structure halfway to the reversed crystal, on the one branch that the Berry phase follows over 8 points of a path from there to the crystal, which are interpolated and not relaxed. It is the charge that this route carries, and one that moves other atoms, or turns whole molecules, can give another size or the opposite sign.", "The reference was relaxed with its symmetry held, and is given with its own axes, origin and order of sites.", "The shifts of the crystal's sites run from the reference to the crystal, and are measured from the mean of the S atoms.", "The ideal field comes from the path's steepest slope of the energy against the polarisation, with the whole crystal turning over at once. Real crystals switch at far lower fields, by moving the walls between domains, if they don't break down first.", "Of five far references that were found, DFT was given only the two that a learned potential, PET-OMat, chose after relaxing each itself. No value here is the potential's.", "References were sought only in the crystal's primitive cell. An antipolar order that needs a larger cell wasn't tried, and could lie far lower, even below the crystal.", "The remaining notes are on the crystal's structure and ground state.", "The gap in r²SCAN is typically 20 to 30% too narrow, by our tests."], "caution": "Some of these results are doubtful; see the notes after them.", "structure": {"cell": {"a": 15.119, "b": 6.263, "c": 6.065}, "sites": [["Ca", "2a", 0, 0.0793, 0], ["Al", "4b", 0.1203, 0.6522, 0.2228], ["Al", "4b", 0.2493, 0.8352, 0.7341], ["S", "2a", 0, 0.812, 0.3603], ["S", "4b", 0.1184, 0.7286, 0.8612], ["S", "4b", 0.1191, 0.3064, 0.3114], ["S", "4b", 0.2448, 0.8176, 0.3543]], "relaxed_in": "r²SCAN", "starting_structure": "a guess, made by putting other elements into another crystal's structure, and relaxing or resizing it with learned potentials"}, "values": {"spontaneous_polarisation_μC_per_cm2": 33.3, "switching_barrier_upper_bound_meV_per_atom": 76.1, "polar_well_depth_upper_bound_meV_per_atom": 69.0, "ideal_switching_field_upper_bound_MV_per_cm": 62.5, "its_components_along_the_axes_μC_per_cm2": {"c": -33.4}, "quanta_between_branches_μC_per_cm2": {"c": 16.9}, "shifts_along_the_polarisation_Å": {"Ca": -0.94, "Al1": 0.74, "Al2": 0.67, "S1": -0.09, "S2": -0.1, "S3": 0.2, "S4": -0.06}, "reference_band_gap_eV": 3.1, "reference_energy_above_the_crystal_meV_per_atom": 69.0, "reference_structure": {"space_group": "Pmmn", "origin_choice": 2, "cell": {"a": 4.905, "b": 16.263, "c": 6.325}, "sites": [["Ca", "2a", 0.25, 0.25, 0.0687], ["Al", "4e", 0.25, 0.515, 0.8224], ["Al", "4e", 0.25, 0.633, 0.353], ["S", "2b", 0.25, 0.75, 0.1611], ["S", "4e", 0.25, 0.1157, 0.7038], ["S", "4e", 0.25, 0.5053, 0.1867], ["S", "4e", 0.25, 0.6458, 0.7081]]}}, "ground_state": {"method": "r²SCAN", "program": "dft", "energy_above_hull_meV_per_atom": 53, "magnetic_order": "none"}, "notes_on_the_results": {"notes": ["The path has a hump, 65% of the way from the crystal to the reference. It may be far smaller or absent on a better path, and another route could be easier. Without the hump, the barrier would be the reference's own height.", "The path has a gap at every point that was calculated.", "The search went on to far references, which take a large shear, or a shift of over 1.2 Å for some atom or 0.56 Å as a root mean square. Their paths' values are printed only for comparison, since a real crystal may well not switch by so long a route.", "A far one, in space group Immm, lies 231 meV per atom above the crystal. Its unrelaxed path's barrier is 238 meV per atom, and it carries 33.3 μC/cm².", "A far one, in space group P2/c, lies 207 meV per atom above the crystal. Its unrelaxed path's barrier is 387 meV per atom, and it carries 8.0 μC/cm²."]}, "run_times": {"this_property": ["r²SCAN relaxation, 7 runs (24 atoms): from 6 s (18 k-points, 2 steps) to 18 s (18 k-points, 12 steps) on 16 vCPUs (AMD EPYC), summing to 94 s.", "r²SCAN single point, 2 runs (24 atoms, 80 k-points): 10 to 14 s each on 16 vCPUs (AMD EPYC).", "r²SCAN single point (12 atoms, 160 k-points): 12 s on 4 vCPUs (AMD EPYC).", "r²SCAN single point with band energies, 4 runs: from 8 s (24 atoms, 24 k-points, bands at 15 k-points) to 18 s (24 atoms, 24 k-points, bands at 48 k-points) on 16 vCPUs, summing to 47 s.", "r²SCAN single point with band energies, 3 runs: from 12 s (12 atoms, 100 k-points, bands at 9 k-points) to 18 s (24 atoms, 18 k-points, bands at 10 k-points) on 4 vCPUs (AMD EPYC), summing to 47 s.", "r²SCAN single point with Berry-phase polarisation, 8 runs (24 atoms, 40 k-points): 22 to 30 s each on 4 vCPUs (AMD EPYC), summing to 3.5 min.", "r²SCAN single point with Berry-phase polarisation, 22 runs (24 atoms): from 10 s to 19 s (both of those: 84 k-points) on 16 vCPUs (AMD EPYC), summing to 5.3 min.", "The learned potential PET-OMat, screening of polarisation-switching paths (24 atoms, 5 paths): 21 s on 4 vCPUs (Intel Xeon).", "Together these used 2.5 vCPU-hours."]}}